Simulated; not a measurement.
{"formula": "Ag2BeSnS4", "space_group": "I-4", "property": "point defect", "of": {"defect": "S vacancy"}, "method": {"name": "DD-RSH-CAM supercell at one k-point, with the atoms held where r²SCAN left them after a search in PBEsol, and corrected for its size", "program": "VASP 6.6.1, with our DFT code for the band gap and the permittivities, and pydefect 0.10.1 for the correction", "known_error": "Seven anion vacancies' levels were 0.2 eV from measured ones on average."}, "notes": ["Charges from +2 to 0 were calculated, in a supercell of 48 atoms whose images lie 10.4 Å apart. There, at one mean-value k-point, away from Γ, VASP relaxed seven defect structures with PBEsol, and then, with r²SCAN, the best at each charge that the defect held. A relaxation stops, often at its first step in the second functional, once it is predicted to gain under 4 meV more in the first or 8 meV in the second, and that gain is counted. One that runs out of steps may have up to 50 meV left. The size correction (after Kumagai and Oba) uses a static permittivity of 9.5 to 9.7 by axis.", "VASP then ran DD-RSH-CAM on three of the defect's structures and on the perfect cell, with the atoms held. Those are the states that were stable in r²SCAN or might become so, and the hybrid hasn't tested any other charge. The valence-band top is the perfect cell's highest level, moved by r²SCAN's step from its k-point to the true top, and the gap of 2.5 eV is DD-RSH-CAM's by our DFT code. These values leave out spin–orbit coupling, which hardly changes the ground state's gap. DD-RSH-CAM's share of exact exchange falls from 100% at short range to 15% at long range, which is the inverse of the crystal's electronic permittivity, and is half way between at 0.4 Å.", "The remaining notes are on the crystal's structure and ground state.", "r²SCAN puts Cu's and Ag's filled d levels too high, so such a compound's gap is typically 0.6 to 1.1 eV too narrow, and can close."], "caution": "Some of these results are doubtful; see the notes after them.", "structure": {"cell": {"a": 5.734, "c": 10.32}, "sites": [["Ag", "2a", 0, 0, 0], ["Ag", "2c", 0, 0.5, 0.25], ["Be", "2b", 0, 0, 0.5], ["Sn", "2d", 0, 0.5, 0.75], ["S", "8g", 0.2079, 0.2273, 0.6133]], "relaxed_in": "r²SCAN", "starting_structure": "a calculated one from the Alexandria database"}, "values": {"host_band_gap_eV": 2.52, "stable_charges": null, "transition_levels": [{"charges": "+2/0", "above_valence_band_eV": 0.69, "below_conduction_band_eV": 1.83}]}, "ground_state": {"method": "r²SCAN", "program": "our DFT code", "energy_above_hull_meV_per_atom": 2, "magnetic_order": "none"}, "notes_on_the_results": {"notes": ["The study in r²SCAN has these doubts. A separate search, for the crystal's doping limits, found this defect lower, with a formation energy at the valence-band top of 5.29 eV at a charge of −2. So which charges are stable isn't settled, nor is any level or energy that this undercuts. The hybrid ran only on its structures, so a level beside a charge of −2 isn't settled here either.", "As the Fermi level rises through the gap, the defect's charge seems to go from +2 to 0. (+2/0) lies 0.69 eV above the valence-band top and 1.83 eV below the conduction-band bottom. It takes more than one electron at once (negative U), and there the charge +1 lies 0.47 eV higher. No negative state was found to be stable in the gap.", "Counting from the valence-band top, the study from r²SCAN's energies, in HSE06's gap of 2.1 eV, has (+2/0) at 0.38 eV. That puts (+2/0) 1.70 eV below HSE06's conduction-band bottom.", "At a charge of +2, its nearest Be (at first 2.12 Å away) moves about 0.65 Å outwards, its nearest Sn (at first 2.42 Å away) moves about 0.95 Å outwards, and its 2 nearest Ag (at first 2.56 Å away) move about 0.6 Å outwards. At a charge of 0, its nearest Be (at first 2.12 Å away) moves about 0.6 Å outwards, its nearest Sn (at first 2.42 Å away) moves about 0.55 Å inwards, and its 2 nearest Ag (at first 2.56 Å away) move about 0.35 Å outwards.", "No run was made at a negative charge, since the search stops where PBEsol shows no level of the defect's own for more electrons, so such a state isn't ruled out."]}, "run_times": {"this_property": ["Our DFT code, r²SCAN DFPT permittivity and Born charges with their ground state (8 atoms, 128 k-points, further k-points of its own for the field's response): 26 s on 16 vCPUs (AMD EPYC).", "Our DFT code, RPA@r²SCAN dielectric matrix at one q-point with its ground state (8 atoms, 4 k-points, 708 empty bands, 150 eV screening cutoff): 12 s on 16 vCPUs (AMD EPYC).", "Our DFT code, DD-RSH-CAM single point (8 atoms, 5×5×5 k-mesh): 62 s on 16 vCPUs (AMD EPYC).", "Our DFT code, DD-RSH-CAM's screened stand-in single point with band energies (8 atoms, 5×5×5 k-mesh, bands at 3 k-points): 88 s on 16 vCPUs (AMD EPYC).", "Our DFT code, r²SCAN single point (8 atoms, 4×4×4 k-mesh): 7 s on 4 vCPUs (AMD EPYC).", "Our DFT code, HSE06 single point with band energies (8 atoms, 5×5×5 k-mesh, bands at 3 k-points): 65 s on 16 vCPUs (AMD EPYC).", "Our DFT code, r²SCAN single point with band energies (8 atoms, 5×5×5 k-mesh, bands at 4 k-points): 8 s on 4 vCPUs (AMD EPYC).", "Our DFT code, r²SCAN DFPT Γ-point phonons, permittivity and Born charges with their ground state (8 atoms, 128 k-points, further k-points of its own for the field's response): 47 s on 16 vCPUs (AMD EPYC).", "pydefect, finite-size charge corrections, 8 runs: 2 s each on 4 vCPUs (AMD EPYC), summing to 16 s.", "Its runs, timed or not, include those on the perfect crystal, and the semilocal search for the defect's structures."]}}